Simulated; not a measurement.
{"formula": "Yb3YS6", "space_group": "P2_1/m", "property": "magnetic ground state among collinear orders", "method": {"name": "r²SCAN", "program": "dft", "known_error": "On compounds of Ce, Yb and the actinides in our tests, it told rightly whether a magnet has a net moment or is an antiferromagnet in 29 of 41, and gave moments to 30 of 43 that have no magnetic order. Its competing phases and elements may have used any of our builds. Put on one zero, their energies agreed within 0.13 meV per atom in nine of ten, but about one magnetic run in fifty ended in another state."}, "notes": ["The moments are spins alone, and a site's is that within a sphere whose radius is about 0.4 of its atom's shortest bond.", "A label such as Yb1 counts that element's sites, in the structure's order.", "The values with spin–orbit coupling rest on a further run, with no atom moved and the spins started along c. All the others leave it out.", "r²SCAN binds trivalent Yb too weakly, by about 0.6 eV for each Yb atom beyond its usual error, and divalent YbCl₂ by 0.4, in our tests against measurement. It also puts Yb's filled 4f levels too high, which narrows the gap of a compound of divalent Yb or closes it.", "r²SCAN can give a metal moments that are too large, or that the real one lacks, and can choose the wrong order."], "caution": "Some of these results are doubtful; see the notes after them.", "structure": {"cell": {"a": 10.842, "b": 3.92, "c": 11.164, "beta": 108.36}, "sites": [["Yb", "2e", 0.0623, 0.25, 0.1671], ["Yb", "2e", 0.3383, 0.25, 0.9169], ["Yb", "2e", 0.8125, 0.25, 0.4971], ["Y", "2e", 0.4521, 0.25, 0.3049], ["S", "2e", 0.0274, 0.25, 0.3917], ["S", "2e", 0.1035, 0.25, 0.9404], ["S", "2e", 0.3911, 0.25, 0.5409], ["S", "2e", 0.5809, 0.25, 0.9008], ["S", "2e", 0.692, 0.25, 0.2472], ["S", "2e", 0.7578, 0.25, 0.7261]], "relaxed_in": "r²SCAN", "starting_structure": "a guess, made by putting other elements into another crystal's structure, and relaxing or resizing it with learned potentials"}, "values": {"magnetic_order": "antiferromagnetic", "kind_of_order_is_decided_in_this_method": false, "net_moment_μB_per_formula_unit": 0.0, "site_moments_μB": {"Yb1": [0.72, -0.72], "Yb2": [0.72, -0.72], "Yb3": [0.73, -0.73], "S2": [0.03, -0.03], "S4": [0.03, -0.03]}, "with_spin_orbit": {"sizes_of_spin_moments_μB": {"Yb": 0.64}}, "without_it_on_the_same_k_points": {"sizes_of_spin_moments_μB": {"Yb": 0.72}}, "list_of_orders": [{"order": "spins opposed in all of the Yb1–Yb1 pairs at 3.92 Å, 3/4 of the Yb2–Yb2 pairs at 3.93 Å, all of the Yb1–Yb2 pairs at 4.69 Å, all of the Yb1–Yb3 pairs at 5.21 Å, all of the Yb2–Yb3 pairs at 6.13 Å and none at 6.89 Å", "energy_meV_per_magnetic_atom": -10.1}, {"order": "the ground state's order (spins opposed in all of the Yb1–Yb1 pairs at 3.92 Å, 3/4 of the Yb2–Yb2 pairs at 3.93 Å, none of the Yb1–Yb2 pairs at 4.69 Å, all of the Yb1–Yb3 pairs at 5.21 Å, all of the Yb2–Yb3 pairs at 6.13 Å and all at 6.89 Å)", "energy_meV_per_magnetic_atom": -9.9}, {"order": "spins opposed in all of the Yb1–Yb1 pairs at 3.92 Å, 3/4 of the Yb2–Yb2 pairs at 3.93 Å, all of the Yb1–Yb2 pairs at 4.69 Å, all of the Yb1–Yb3 pairs at 5.21 Å, none of the Yb2–Yb3 pairs at 6.13 Å and all at 6.89 Å", "energy_meV_per_magnetic_atom": -9.9}, {"order": "parallel spins", "energy_meV_per_magnetic_atom": 0}]}, "ground_state": {"method": "r²SCAN", "program": "dft", "energy_above_hull_meV_per_atom": 57}, "notes_on_the_results": {"notes": ["By their coarse meshes of k-points, the list's energies can be several meV off.", "The magnetic order is undecided, since the lowest states are too close to rank with confidence. One of them has a net moment of 0.8 μB per formula unit, and the values are for another. Spins are opposed in all of the Yb1–Yb1 pairs at 3.92 Å and in all of the Yb3–Yb3 pairs at 3.92 Å.", "This is the lowest state found from 41 collinear starts. The list's distances and energies, per Yb, are from rougher runs with fewer k-points, on the structure relaxed from parallel spins. With the full k-points, and relaxed only where that promised a gain, this state lies 9.9 meV per Yb below parallel spins. Relaxing this order promised next to no gain, so its structure is the one to which the parallel start relaxed. The order that is lowest in the list ends 0.2 meV per Yb above this one. The list leaves out further states, from −9.6 up.", "With an open 4f shell on Yb, the crystal may really have a gap: in our tests r²SCAN left none in NaYbS₂, to which HSE06 gave 2.2 eV."]}}